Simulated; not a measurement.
{"formula": "AgAu6Al", "space_group": "P4/mmm", "property": "optical response and colour of a metal", "method": {"name": "r²SCAN", "program": "dft", "known_error": "In our tests on 21 metals, its reflectance near 633 nm missed the measured one by 4 percentage points in the median, but by 19 to 28 in copper, TiN and AuAl₂, and in an earlier test by 38 in VN."}, "notes": ["The spectrum is that of independent particles, without local fields or spin–orbit coupling. The free electrons' damping isn't calculated, but taken as 0.1 eV. The transitions between bands are smeared by 0.1 eV, and their lifetimes, which would smooth peaks and dips, are left out.", "A reflectance is a flat surface's at normal incidence, and the colour is that of its mirror reflection in daylight. They and ε are means over polarisations. The film is free-standing and has that mean ε, and the sunlight is AM1.5G. The sphere is far smaller than the wavelength, and a value for a range is a mean over photon energy.", "r²SCAN puts the filled d bands of Au too high, so any transitions from them begin too low, in a true metal by some tenths of an eV.", "The lowest plasmon is taken as the first energy at which ε₁ rises through zero with an ε₂ under 2, or under 5 if that zero is sharp."], "structure": {"cell": {"a": 5.857, "c": 3.987}, "sites": [["Ag", "1a", 0, 0, 0], ["Au", "2f", 0, 0.5, 0], ["Au", "4k", 0.2574, 0.2574, 0.5], ["Al", "1c", 0.5, 0.5, 0]], "relaxed_in": "r²SCAN", "starting_structure": "a calculated one from the Alexandria database"}, "values": {"unscreened_plasma_energy_of_free_electrons_eV": 7.67, "polarisation_of_plasmon_and_onset": "none, as they are those of the mean ε", "lowest_plasmon_eV": null, "interband_onset_eV": null, "reflectance_percent": {"450 nm": 52, "550 nm": 60, "633 nm": 74, "650 nm": 77}, "permittivity_at_633_nm": {"ε1": -10, "ε2": 6.9}, "interband_ε2": {"0.5 eV": 78, "0.75 eV": 29, "1 eV": 14, "1.25 eV": 7.8, "1.5 eV": 4.9, "2 eV": 6.4, "3 eV": 8.8, "5 eV": 4.5}, "plasmonic_quality_−ε1/ε2_at_633_nm": 1.5, "colour_CIELAB": {"L*": 83, "a*": 7, "b*": 9, "C*": 11}, "sunlight_absorbed_by_an_opaque_piece_percent": 22, "daylight_through_a_10_nm_film_percent": 43, "width_of_hyperbolic_range_eV": 0.0, "absorption_of_a_small_sphere_in_water_um2_per_um3": {"400 to 700 nm": 26, "700 to 1350 nm": 1.6}, "mean_interband_ε2_from_800_to_2500_nm": 21}, "ground_state": {"method": "r²SCAN", "program": "dft", "energy_above_hull_meV_per_atom": 32, "magnetic_order": "none"}, "notes_on_the_results": {"notes": ["The free electrons' plasma energy is 7.67 eV (7.7 across c and 7.6 along c). The mean ε₁ first rises through zero at 5.25 eV, but with an ε₂ of 4.4 that is too damped to count as a plasmon. With such a loss a zero counts only if its width is under a fifth of its energy, and this one's width is more than that energy. The mean ε has no plasmon up to 19 eV.", "Up to 8 eV, the mean ε₂ of the transitions between bands has a local peak of 9.3 at 2.8 eV. It is already over 1 at 0.3 eV, the lowest energy that is looked at, so no onset is given.", "At 633 nm, depending on the polarisation, it reflects 75% across c and 71% along c, a contrast of 4 points.", "The absorption of a small sphere of it in water has no strong, clear peak between 0.5 and 5 eV, but rises to 80 μm² per μm³ by 5 eV. The sphere's plasmon needs ε₁ near −3.5 and a small ε₂.", "From 5.18 eV to 5.51 eV, ε₁ is negative for one polarisation and positive for another. But to count as hyperbolic it has to be larger in size than ε₂ in both, and no such range is 0.05 eV wide. Within that stretch it comes nearest at 5.33 eV, where ε is 0.27 + 4.4i across c and −0.27 + 4.4i along c.", "The remaining notes are on the crystal's structure and ground state.", "The crystal's relaxation began in space group Amm2 with 8 atoms in the primitive cell, and ended within 0.03 Å of the higher symmetry of space group P4/mmm."]}, "run_times": {"this_property": ["r²SCAN single point with independent-particle optics (8 atoms, 448 k-points, 41 empty bands, k·p interpolation between the k-points): 21 min on 16 vCPUs (AMD EPYC)."]}}